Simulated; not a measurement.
{"material": "AlN with Ca on 8.33% of the cation sites and Si on 8.33% of the cation sites, as a (0001) film at +3% biaxial strain", "series": ["AlN with 4 X on cation sites and 4 Si on cation sites, in a cell of 48 formula units, as a film at +3% strain: the element X changes", "AlN with 4 Ca on cation sites and 4 X on cation sites, in a cell of 48 formula units, as a film at +3% strain: the element X changes", "AlN with 4 Ca on cation sites and 4 Si on cation sites, in a cell of 48 formula units, as a film: the strain changes", "AlN with n Ca on cation sites and n Si on cation sites, in a cell of 48 formula units, as a film at +3% strain: the number n changes"], "method": "Plane-wave PAW DFT in our DFT code, with static nuclei, in a neutral periodic cell of 48 formula units, Al40Ca4Si4N48. Structures were searched with the learned potential PET-MAD, which also proposed the steps, and relaxed on r²SCAN+rVV10's forces at the k-point (¼, ¼, ¼). Values in r²SCAN, PBEsol and LDA are each relaxed again in that functional, on its own lattice, and HSE06's are single points on the r²SCAN+rVV10 structures. Energies, gaps and charges are taken on four k-points that include Γ, after a search for lower electronic states, which also tries spin in the main method, and in the others if the gap is narrow. A gap is between the last filled and the first empty level there, a defect's included. The smooth cutoff is centred at 570 eV, or 510 eV in HSE06. The film is a bulk cell with no surfaces, whose plane is held at this strain from the same composition's stress-free wurtzite phase (positive is tensile). Its height is free. The cations are in one fixed quasi-random arrangement. Coordinations are Hoppe's effective ones, with their weighted bond lengths. The layered structure is the wurtzite's own cell, relaxed with each column's mean buckling held at zero, so it needn't be a minimum. Two cells' levels are lined up by the mean electrostatic potential at their N atoms. There is no vibrational, surface or interface energy.", "known_errors": ["The checks against measurements give mean differences, for r²SCAN+rVV10 unless another method is named. Our marks were set beforehand. A value's is in brackets, and changes between compositions or stresses have to be within 50% of their size, with 80% going the right way.", "The lattice constant a, against AlScN and GaScN films: 0.8% off on 13 values (mark 1%); the changes are 31% off; 9 of 9 go the right way. This met our marks.", "The ratio c/a, against AlScN, AlBN, GaScN and ZnMgO films: 0.9% off on 20 values (mark 1.5%); the changes are 33% off; 12 of 12 go the right way. This met our marks.", "The HSE06 gap, against AlScN, AlBN, AlYN and ZnMgO films: 12% off on 13 values (mark 10%); the changes are 39% off; 7 of 8 go the right way. This missed our marks.", "The dopant's share past which rock salt is lower than wurtzite, against where it first appears in films: 33% off on 4 values (mark 25%). This missed our marks. It's 49% against 35 to 40% in AlScN, 37% against 58% in ZnMgO, and 19% against 30% in AlCrN.", "Other dopants weren't checked, nor the effects of vacancies or strain.", "VASP's r²SCAN+rVV10 differs by 1% on 7 energies (of 339 meV per formula unit on average).", "In undoped crystals, on 33 energies (of 350 meV per formula unit on average), the differences from the RPA are 3% for r²SCAN+rVV10, 5% for r²SCAN, 9% for PBEsol, 6% for LDA and 4% for HSE06.", "A doped cell's stress-free phases are searched twice, the second time harder. So a lower form may remain.", "Another quasi-random arrangement of the dopants changed 36 energies between phases by 5% on average, and 27 meV per formula unit at most."], "energy_over_the_wurtzite_phase_meV_per_formula_unit": {"layered hexagonal (held flat)": {"r²SCAN+rVV10": 253.9, "r²SCAN": 262.5, "PBEsol": 212.5, "LDA": 210.4, "HSE06": 252.5, "methods_agree_on_the_sign": "yes"}}, "lowest_of_these": {"r²SCAN+rVV10": "wurtzite", "r²SCAN": "wurtzite", "PBEsol": "wurtzite", "LDA": "wurtzite", "HSE06": "wurtzite"}, "changes": {"from": "AlN with Ca on 8.33% of the cation sites and Si on 8.33% of the cation sites, as a (0001) film at 0% biaxial strain", "the layered hexagonal (held flat) phase's energy over the wurtzite phase's, in meV per formula unit": {"r²SCAN+rVV10": -213.6, "r²SCAN": -209.9, "PBEsol": -207.1, "LDA": -215.9, "HSE06": -211.6, "methods_agree_on_the_sign": "yes"}, "the wurtzite phase's gap, in eV": {"r²SCAN+rVV10": -0.27, "r²SCAN": -0.27, "PBEsol": -0.24, "LDA": -0.25, "HSE06": -0.28, "methods_agree_on_the_sign": "yes"}, "the wurtzite phase's last filled and first empty levels, in eV": {"HSE06": [0.01, -0.27]}}, "phases": {"wurtzite": {"search": "PET-MAD relaxed 17 starts, of which 17 kept this phase, and r²SCAN+rVV10 refined 1.", "r²SCAN+rVV10": {"a_A": 3.235, "c_A": 4.926, "c_over_a": 1.523, "mean_u": 0.3909, "least_and_most_buckling_of_a_column_A": [0.28, 0.67], "volume_per_cation_site_A3": 22.32, "by_element": {"Al": {"coordination": 3.9, "bond_A": 1.917, "bader_charge_e": 2.49}, "Ca": {"coordination": 4.1, "bond_A": 2.256, "bader_charge_e": 1.44}, "Si": {"coordination": 3.9, "bond_A": 1.804, "bader_charge_e": 3.1}, "N": {"coordination": 3.7, "bond_A": 1.907, "bader_charge_e": -2.45}}, "mean_stress_in_the_plane_GPa": 10.9}, "r²SCAN": {"a_A": 3.239, "c_A": 4.935}, "PBEsol": {"a_A": 3.243, "c_A": 4.924}, "LDA": {"a_A": 3.217, "c_A": 4.882}, "gap_eV": {"r²SCAN+rVV10": 3.33, "r²SCAN": 3.33, "PBEsol": 2.72, "LDA": 2.94, "HSE06": 4.11}}, "layered hexagonal (held flat)": {"r²SCAN+rVV10": {"a_A": 3.235, "c_A": 4.311, "c_over_a": 1.333, "mean_u": 0.5, "least_and_most_buckling_of_a_column_A": [0.0, 0.0], "volume_per_cation_site_A3": 19.54, "by_element": {"Al": {"coordination": 4.0, "bond_A": 1.895, "bader_charge_e": 2.52}, "Ca": {"coordination": 4.7, "bond_A": 2.164, "bader_charge_e": 1.36}, "Si": {"coordination": 4.3, "bond_A": 1.824, "bader_charge_e": 3.16}, "N": {"coordination": 3.9, "bond_A": 1.895, "bader_charge_e": -2.48}}, "mean_stress_in_the_plane_GPa": -14.9}, "r²SCAN": {"a_A": 3.239, "c_A": 4.321}, "PBEsol": {"a_A": 3.243, "c_A": 4.31}, "LDA": {"a_A": 3.217, "c_A": 4.267}, "gap_eV": {"r²SCAN+rVV10": 3.5, "r²SCAN": 3.51, "PBEsol": 2.88, "LDA": 3.09, "HSE06": 4.22}, "last_filled_and_first_empty_levels'_shifts_from_the_wurtzite_phase_eV": {"HSE06": [0.69, 0.8]}}}, "r²SCAN+rVV10_structure_of_the_wurtzite_phase": {"cell_A": [[9.705, 0.0, 0.0], [0.0, 11.206, 0.0], [0.0, 0.0, 9.852]], "fractional_positions": {"Al": "0.0006 0.9973 0.0009; 0.1651 0.2491 0.9969; 0.0006 0.1684 0.2484; 0.1613 0.4131 0.2504; 0.9980 0.9994 0.5005; 0.1660 0.2531 0.5020; 0.9965 0.1676 0.7502; 0.1629 0.4118 0.7471; 0.0013 0.4989 0.9965; 0.1695 0.7472 0.0041; 0.9972 0.6622 0.2515; 0.1634 0.9168 0.2476; 0.0005 0.5022 0.5032; 0.1484 0.7530 0.5000; 0.9974 0.6684 0.7525; 0.1589 0.9179 0.7582; 0.3315 0.9944 0.9953; 0.5003 0.2553 0.0089; 0.3307 0.1708 0.2465; 0.4979 0.4174 0.2359; 0.4945 0.2502 0.4955; 0.3332 0.1589 0.7552; 0.3278 0.5027 0.0113; 0.4967 0.7404 0.0029; 0.5073 0.9220 0.2500; 0.5157 0.7513 0.4972; 0.5005 0.9124 0.7564; 0.8312 0.2605 0.9948; 0.6656 0.1681 0.2562; 0.6700 0.9979 0.5043; 0.8343 0.2485 0.4996; 0.6652 0.1701 0.7436; 0.8373 0.4209 0.7480; 0.6720 0.5037 0.0041; 0.8365 0.7471 0.9978; 0.8306 0.9215 0.2567; 0.6690 0.5020 0.4976; 0.8363 0.7515 0.5024; 0.6768 0.6702 0.7484; 0.8419 0.9135 0.7490", "Ca": "0.3328 0.0017 0.4952; 0.5048 0.4098 0.7560; 0.3325 0.6704 0.7383; 0.6706 0.0060 0.9813", "Si": "0.3314 0.6597 0.2565; 0.3280 0.4930 0.4964; 0.8375 0.4175 0.2538; 0.6720 0.6640 0.2551", "N": "0.9957 0.0020 0.1941; 0.1625 0.2526 0.1895; 0.9997 0.1690 0.4416; 0.1667 0.4229 0.4404; 0.9998 0.0059 0.6939; 0.1634 0.2461 0.6970; 0.9949 0.1679 0.9462; 0.1680 0.4165 0.9450; 0.9898 0.4938 0.1961; 0.1765 0.7393 0.2027; 0.9935 0.6614 0.4409; 0.1401 0.9050 0.4318; 0.0021 0.5001 0.6948; 0.1380 0.7638 0.6873; 0.0034 0.6624 0.9514; 0.1635 0.9130 0.9563; 0.3339 0.9990 0.1995; 0.5021 0.2495 0.2008; 0.3272 0.1950 0.4310; 0.4931 0.4268 0.4404; 0.3289 0.9931 0.7260; 0.4944 0.2220 0.6802; 0.3348 0.1692 0.9518; 0.4985 0.4259 0.9947; 0.3231 0.5072 0.2067; 0.5032 0.7270 0.2041; 0.3324 0.6557 0.4405; 0.5250 0.9042 0.4349; 0.3122 0.4834 0.6656; 0.5304 0.7591 0.6823; 0.3306 0.6616 0.9674; 0.4807 0.8966 0.9489; 0.6711 0.0055 0.2103; 0.8316 0.2662 0.1957; 0.6684 0.1696 0.4473; 0.8357 0.4160 0.4327; 0.6723 0.0003 0.7054; 0.8349 0.2556 0.6906; 0.6638 0.2038 0.9317; 0.8358 0.4241 0.9428; 0.6852 0.5065 0.2039; 0.8221 0.7448 0.1977; 0.6741 0.6635 0.4314; 0.8345 0.9160 0.4495; 0.6917 0.5126 0.6824; 0.8375 0.7496 0.6929; 0.6685 0.6651 0.9458; 0.8606 0.9004 0.9373"}}, "run_times": ["one phase's search with PET-MAD, and its r²SCAN+rVV10 relaxations in our DFT code, 2 runs (96 atoms): 128 to 129 s each on 8 vCPUs (AMD EPYC).", "one phase's r²SCAN+rVV10 relaxations in our DFT code as a clamped film, with starts and steps from PET-MAD (96 atoms): 166 s on 8 vCPUs (Intel Xeon).", "one route's r²SCAN+rVV10 relaxations and elastic bands in our DFT code, with starts and steps from PET-MAD (96 atoms): 783 s on 8 vCPUs (Intel Xeon).", "r²SCAN+rVV10 single points in our DFT code, with a search for lower electronic states and Bader charges (96 atoms): 593 s on 8 vCPUs (AMD EPYC).", "the phases, bands and saddle relaxed again in r²SCAN, in our DFT code, with steps from PET-MAD (96 atoms): 307 s on 8 vCPUs (AMD EPYC).", "r²SCAN single points in our DFT code, with a search for lower electronic states (96 atoms): 49 s on 8 vCPUs (AMD EPYC 9755).", "the phases, bands and saddle relaxed again in PBEsol, in our DFT code, with steps from PET-MAD (96 atoms): 778 s on 8 vCPUs (AMD EPYC).", "PBEsol single points in our DFT code, with a search for lower electronic states (96 atoms): 39 s on 8 vCPUs (AMD EPYC 9755).", "the phases, bands and saddle relaxed again in LDA, in our DFT code, with steps from PET-MAD (96 atoms): 702 s on 8 vCPUs (AMD EPYC).", "LDA single points in our DFT code, with a search for lower electronic states (96 atoms): 47 s on 8 vCPUs (Intel Xeon).", "HSE06 single points in our DFT code, with a search for lower electronic states (96 atoms): 22 s on one H100."]}